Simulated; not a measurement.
{"formula": "Fe2Sb3As", "space_group": "Pm", "property": "band gap", "method": {"name": "HSE06, without phonons or spin–orbit coupling", "program": "dft", "known_error": "In our tests HSE06 closed several narrow gaps, of up to 0.3 eV, and an optical one of 0.75 eV. A zero can also be false where the real crystal has a lower symmetry."}, "notes": ["The run keeps the crystal's symmetry, so it could miss a gap that needs orbitals or charges to order.", "The remaining notes are on the crystal's structure and ground state.", "r²SCAN puts the magnetic metals Cr, Fe and Co too low in energy beside many of their compounds, so one that has been made can seem unstable, most of all where that element is among its competing phases.", "r²SCAN can give a metal moments that are too large, or that the real one lacks, and can choose the wrong order."], "values": {"band_gap_eV": 0.0}, "structure": {"cell": {"a": 5.554, "b": 3.364, "c": 6.381, "beta": 91.53}, "sites": [["Fe", "1a", 0, 0, 0], ["Fe", "1b", 0.4663, 0.5, 0.4783], ["Sb", "1a", 0.1716, 0, 0.6259], ["Sb", "1a", 0.7685, 0, 0.346], ["Sb", "1b", 0.662, 0.5, 0.8525], ["As", "1b", 0.2855, 0.5, 0.1342]], "relaxed_in": "r²SCAN", "starting_structure": "a calculated one from the Open Quantum Materials Database"}, "ground_state": {"method": "r²SCAN", "program": "dft", "energy_above_hull_meV_per_atom": 90, "band_gap_eV": 0.0, "band_gap_with_spin_orbit_eV": 0.0, "magnetic_order": "ferrimagnetic"}, "notes_on_the_results": {"notes": ["Neither spin has a gap at the Fermi level in HSE06."]}, "run_times": {"this_property": ["HSE06 single point with band energies (6 atoms, 120 k-points, bands at 7 k-points, spin-polarised): 53 s on 16 vCPUs (AMD EPYC).", "HSE06 single point (6 atoms, 120 k-points, spin-polarised): 43 s on 16 vCPUs (AMD EPYC).", "Together these used 26 vCPU-minutes."]}}